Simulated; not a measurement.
{"formula": "Y2PdPtIn4", "space_group": "Amm2", "property": "orbital make-up of the electronic states", "method": {"name": "r²SCAN, with Löwdin's projections of the states", "program": "our DFT code", "known_error": "In our tests on 61 crystals, our DFT code and VASP agreed within 0.05 eV on a centre and 1 point on a share nine times in ten, but another choice of orbitals often changes a share by 10 to 60% of itself, and typically moves a centre by 0.1 eV, or by 0.3 for an early metal's d and 0.7 for a metal's p."}, "notes": ["Our DFT code projects the states on free atoms' orbitals, made orthogonal by Löwdin's method, and our own script averages over energy, so counts and shares are approximate.", "A shell's centre is the mean energy of the middle 80% of its filled states, over all its element's atoms, and its marks are the means around their 10% and 90% points. Its count includes its share of the bonds, so a formally empty shell has one too.", "Energies are from the Fermi level, and states are counted down to −12 eV, or −17 for Y 4d, In 5s and In 5p. A shell may have gaps between its marks, so its centre is a mean and needn't be a level. Weight in a distant band can pull a mark far out, and the centre too.", "Densities of states are of both spins, and are converged to about 5%, except beside narrow peaks and in dips. Those at the Fermi level are averaged over about 0.1 eV, so beside a steep edge they take in its tail.", "The rest of the states lies in shells that aren't named, such as most elements' outer s, or in no orbital, as between the atoms. Most metals' empty p shells aren't projected on, so their neighbours' counts and shares take in part of that weight.", "The d shell of Y is wide enough to take in part of the neighbours' states, so its weight in the filled states and at the Fermi level can be too high.", "These states are calculated without spin–orbit coupling, which would split In 5p and Pt 5d."], "values": {"filled_shells": {"Y 4d": {"electrons_per_atom": 2.0, "centre_eV": -2.31, "lower_mark_eV": -6.2, "upper_mark_eV": -0.3}, "Pd 4d": {"electrons_per_atom": 9.3, "centre_eV": -3.4, "lower_mark_eV": -4.4, "upper_mark_eV": -2.3}, "Pt 5d": {"electrons_per_atom": 9.0, "centre_eV": -3.47, "lower_mark_eV": -4.7, "upper_mark_eV": -2.1}, "In 5s": {"electrons_per_atom": 1.1, "centre_eV": -6.11, "lower_mark_eV": -8.4, "upper_mark_eV": -1.9}, "In 5p": {"electrons_per_atom": 2.2, "centre_eV": -2.92, "lower_mark_eV": -6.7, "upper_mark_eV": -0.5}}, "states_at_the_fermi_level_per_eV_per_atom": 0.38, "mean_states_per_eV_per_atom_in_ranges_from_the_fermi_level": {"−1.5 to 0 eV": 0.53, "−0.3 to 0 eV": 0.48, "0 to 0.3 eV": 0.3, "0 to 1.5 eV": 0.4}, "shares_at_the_fermi_level_percent": {"Y 4d": 45, "In 5p": 35, "Pt 5d": 5, "Pd 4d": 4, "In 5s": 4, "the rest": 7}, "states_at_the_fermi_level_per_eV_per_atom_of_its_element": {"Y 4d": 0.69, "Pd 4d": 0.12, "Pt 5d": 0.15, "In 5s": 0.027, "In 5p": 0.27}}, "structure": {"cell": {"a": 7.452, "b": 4.471, "c": 10.561}, "sites": [["Y", "2a", 0, 0, 0], ["Y", "2b", 0.5, 0, 0.1482], ["Pd", "2a", 0, 0, 0.2834], ["Pt", "2b", 0.5, 0, 0.8632], ["In", "4c", 0.1998, 0, 0.7107], ["In", "4c", 0.2984, 0, 0.4356]], "relaxed_in": "r²SCAN", "starting_structure": "a calculated one from the Open Quantum Materials Database"}, "ground_state": {"method": "r²SCAN", "program": "our DFT code", "energy_above_hull_meV_per_atom": 9, "magnetic_order": "none"}, "notes_on_the_results": {"notes": ["Within 1.5 eV of the Fermi level the density of states, per eV and atom and averaged over about 0.1 eV, is highest (0.66) at +1.35 eV. Within 1.5 eV of the Fermi level it is lowest (0.22) at +0.60 eV."]}, "run_times": {"this_property": ["Our DFT code, r²SCAN single point with density of states (8 atoms, 405 k-points, 2,304-point k-mesh for the density of states): 53 s on 16 vCPUs (AMD EPYC)."]}}